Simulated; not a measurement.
{"formula": "Ag4AuZn3", "space_group": "Pmm2", "property": "plasma frequency and Fermi velocity", "method": {"name": "r²SCAN", "program": "The DFT code and BoltzTraP2 26.3.1", "known_error": "In our tests on 28 metals, its plasma frequencies missed the measured ones by 13% in the median and were mostly too high, most of all in the magnets Fe and FeSn, at 1.7 and 2.6 times the measured."}, "notes": ["BoltzTraP2 interpolated the bands from 672 irreducible k-points. The sums over the Fermi surface are at 300 K, without spin–orbit coupling. The plasma frequency is Drude's, unscreened. All electrons are taken to have one mean free path λ, which isn't calculated. Correlations that make electrons heavier are left out."], "values": {"plasma_frequency_eV": 7.6, "rms_fermi_velocity_1e5_m_per_s": 12.0, "resistivity_times_mean_free_path_1e-16_ohm_m2": 10.7, "lowest_plasma_frequency_eV": 7.09, "highest_plasma_frequency_eV": 8.31, "resistivity_times_mean_free_path_along_best_axis_1e-16_ohm_m2": 9.43, "resistivity_times_mean_free_path_along_worst_axis_1e-16_ohm_m2": 11.7}, "structure": {"cell": {"a": 2.864, "b": 4.273, "c": 10.574}, "sites": [["Ag", "1a", 0, 0, 0], ["Ag", "1b", 0, 0.5, 0.3308], ["Ag", "1c", 0.5, 0, 0.4803], ["Ag", "1d", 0.5, 0.5, 0.8491], ["Au", "1a", 0, 0, 0.7257], ["Zn", "1b", 0, 0.5, 0.5869], ["Zn", "1c", 0.5, 0, 0.231], ["Zn", "1d", 0.5, 0.5, 0.0986]], "relaxed_in": "r²SCAN", "starting_structure": "a calculated one from the Alexandria database"}, "ground_state": {"method": "r²SCAN", "program": "dft", "energy_above_hull_meV_per_atom": 41, "magnetic_order": "none"}, "notes_on_the_results": {"notes": ["The plasma frequency is 8.31 eV along b, 7.36 along c and 7.09 along a, with a root mean square of 7.60. On their own k-mesh, these sums have 0.25 states per eV and atom at the Fermi level.", "The resistivity times λ is 9.43 × 10⁻¹⁶ Ω m² along b, 11.2 along a and 11.7 along c, with a harmonic mean of 10.7."]}, "run_times": {"this_property": ["r²SCAN single point with band energies (8 atoms, 330 k-points, bands at 118 k-points): 30 s on 4 vCPUs (AMD EPYC).", "r²SCAN single point with band energies, 4 runs (8 atoms, 330 k-points): from 18 s (bands at 320 k-points) to 20 s (bands at 285 k-points) on 16 vCPUs (AMD EPYC), summing to 76 s.", "BoltzTraP2, band interpolation and Boltzmann transport, 3 runs (8 atoms): from 11 s (6 bands, 285 irreducible k-points) to 15 s (5 bands, 118 irreducible k-points) on 4 vCPUs, summing to 37 s.", "Together these used 25 vCPU-minutes."]}}